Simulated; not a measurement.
{"formula": "ZnP2", "space_group": "P4_32_12", "property": "core-level shift in X-ray photoemission", "of": {"line": "Zn 2p", "reference": "zinc, in space group 194"}, "method": {"name": "r²SCAN without spin–orbit coupling, with a core electron taken out of one atom in a supercell of 96 atoms, and the valence electrons relaxed (ΔSCF). Our own script subtracts the reference crystal's result", "program": "VASP 6.6.1, with our DFT code and pydefect 0.10.1 for a charged supercell's images", "known_error": "In our tests on 31 lines of mostly covalent crystals with a gap and no oxygen or halogen, it missed the measured shifts by 0.3 eV on average, usually too high, and by about 0.9 in diamond, AlN and ZnS, while in ionic oxides most shifts were about 1 eV too high."}, "notes": ["The hole leaves the supercell charged. The screening part includes a correction of +0.15 eV for its periodic images, with the electrons' permittivity of 8.5 to 9.2 that our DFT code gives in r²SCAN.", "Counted from the valence band's top, as the known error's measurements of such crystals are too, a shift tells as much of that top as of the atom's charge. Counted from the Fermi level, as most spectra are, the line would lie higher by up to that top's real distance from the conduction band. The top is r²SCAN's, whose error differs between kinds of state, so a small shift between two crystals with unlike tops may be the functional's.", "A positive shift is a higher binding energy than the reference's. The initial-state part is from the level's depth in the ground state, and the screening part is positive where the hole is screened less well than in the reference. Satellites, vibrations and surfaces are left out.", "The level's depth is from the crystal's own cell, and the screening part from two runs of the supercell with the same settings, with the hole and without. There the hole's atom is a species of its own, and the others may have softer PAW files.", "The reference was calculated at its measured structure.", "The remaining notes are on the crystal's structure and ground state.", "The gap in r²SCAN is typically 20 to 30% too narrow, by our tests."], "structure": {"cell": {"a": 5.059, "c": 18.432}, "sites": [["Zn", "8b", 0.1374, 0.3457, 0.1991], ["P", "8b", 0.0087, 0.0178, 0.374], ["P", "8b", 0.1808, 0.6967, 0.441]], "relaxed_in": "r²SCAN", "starting_structure": "a measured one from the Crystallography Open Database"}, "values": {"binding_energy_from_the_valence_band_top_eV": 1021.15, "binding_energy_shift_eV": -0.65, "initial_state_part_eV": -1.19, "screening_part_eV": 0.55, "counted_from": "the valence band's top", "reference_counted_from": "the Fermi level"}, "ground_state": {"method": "r²SCAN", "program": "our DFT code", "energy_above_hull_meV_per_atom": 0, "magnetic_order": "none"}, "run_times": {"this_property": ["Our DFT code, r²SCAN DFPT permittivity and Born charges with their ground state (24 atoms, 36 k-points, further k-points of its own for the field's response): 74 s on 16 vCPUs (AMD EPYC).", "pydefect, image-charge correction: 2 s on 4 vCPUs (AMD EPYC).", "Its runs, timed or not, include those on its reference."]}}